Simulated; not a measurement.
{"formula": "LaYC", "space_group": "P3m1", "property": "electric field gradients and quadrupole couplings", "method": {"name": "r²SCAN+rVV10", "program": "dft", "known_error": "In our tests on 74 crystals, 83 quadrupole couplings of various elements lay typically 10% from the measured ones, and within 25% four times in five, though small ones can be far off."}, "notes": ["The gradients are for atoms at rest. Vzz is the tensor's principal value of largest size. A coupling is the size of eQVzz/h, for the isotope's tabulated quadrupole moment Q (Stone, IAEA, INDC(NDS)-0833, 2021)."], "caution": "Some of these results are doubtful; see the notes after them.", "structure": {"cell": {"a": 3.638, "c": 6.612}, "sites": [["La", "1a", 0, 0, 0], ["Y", "1b", "1/3", "2/3", 0.4246], ["C", "1c", "2/3", "1/3", 0.2296]], "relaxed_in": "r²SCAN+rVV10", "starting_structure": "a calculated one from the Alexandria database"}, "values": {"sites": {"La": {"Vzz_1e21_V_per_m2": -18.4, "asymmetry": 0.0, "Vzz_axis": "along c", "isotope": "139La", "quadrupole_coupling_size_MHz": 91.8, "highest_NQR_line_MHz": 19.7}, "Y": {"Vzz_1e21_V_per_m2": 0.1, "asymmetry": 0.0}, "C": {"Vzz_1e21_V_per_m2": 0.58, "asymmetry": 0.0}}}, "ground_state": {"method": "r²SCAN+rVV10", "program": "dft", "energy_above_hull_meV_per_atom": 46, "magnetic_order": "none"}, "notes_on_the_results": {"notes": ["At Y and C, a coarser mesh of k-points may change the gradient by up to a quarter, or by 0.04 × 10²¹ V/m² where it is small."]}, "run_times": {"this_property": ["r²SCAN+rVV10 single point with electric field gradients, 2 runs (3 atoms): 10 s (6,292 k-points) and 16 s (16,337 k-points) on 16 vCPUs (AMD EPYC)."]}}